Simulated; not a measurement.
{"formula": "CsSnI2Br", "space_group": "P4/mmm", "property": "orbital make-up of the electronic states", "method": {"name": "r²SCAN+rVV10, with Löwdin's projections of the states", "program": "our DFT code", "known_error": "In our tests on 61 crystals, our DFT code and VASP agreed within 0.05 eV on a centre and 1 point on a share nine times in ten, but another choice of orbitals often changes a share by 10 to 60% of itself, and typically moves a centre by 0.1 eV, or by 0.3 for an early metal's d and 0.7 for a metal's p."}, "notes": ["Our DFT code projects the states on free atoms' orbitals, made orthogonal by Löwdin's method, and our own script averages over energy, so counts and shares are approximate.", "A shell's centre is the mean energy of the middle 80% of its filled states, over all its element's atoms, and its marks are the means around their 10% and 90% points. Its count includes its share of the bonds, so a formally empty shell has one too.", "Energies are from the valence-band top, and states are counted down to −17 eV. A shell may have gaps between its marks, so its centre is a mean and needn't be a level. Weight in a distant band can pull a mark far out, and the centre too.", "The shares of the highest filled and the lowest empty state are means over any states that are degenerate with them. Those within 0.3 eV can differ, since a flatter band nearby can outweigh that state.", "The rest of the states lies in shells that aren't named, such as most elements' outer s, or in no orbital, as between the atoms. Most metals' empty p shells aren't projected on, so their neighbours' counts and shares take in part of that weight.", "The empty d shell of Cs isn't projected on, so the other atoms' shares take in part of that weight.", "These states are calculated without spin–orbit coupling, which would split Br 4p, Cs 5p, I 5p and Sn 5p, and could mix or swap the make-up of the band edges.", "The remaining notes are on the crystal's structure and ground state.", "With spin–orbit coupling a gap in r²SCAN+rVV10 is usually too narrow, so it needn't be nearer the real one than the gap without."], "caution": "Some of these results are doubtful; see the notes after them.", "structure": {"cell": {"a": 6.177, "c": 5.751}, "sites": [["Cs", "1a", 0, 0, 0], ["Sn", "1d", 0.5, 0.5, 0.5], ["I", "2e", 0, 0.5, 0.5], ["Br", "1c", 0.5, 0.5, 0]], "relaxed_in": "r²SCAN+rVV10", "starting_structure": "a calculated one, made by putting other elements into a structure from the Materials Project or the Crystallography Open Database and relaxing it with the learned potential PET-OMat"}, "values": {"filled_shells": {"Cs 5p": {"electrons_per_atom": 6.0, "centre_eV": -9.68, "lower_mark_eV": -9.7, "upper_mark_eV": -9.6}, "Sn 5s": {"electrons_per_atom": 1.9, "centre_eV": -6.76, "lower_mark_eV": -10.0, "upper_mark_eV": -1.7}, "Sn 5p": {"electrons_per_atom": 1.7, "centre_eV": null, "lower_mark_eV": null, "upper_mark_eV": -2.4}, "I 5p": {"electrons_per_atom": 5.4, "centre_eV": -3.36, "lower_mark_eV": -5.2, "upper_mark_eV": -2.5}, "Br 4p": {"electrons_per_atom": 5.5, "centre_eV": -3.76, "lower_mark_eV": -5.7, "upper_mark_eV": -2.7}}, "shares_within_0.3_eV_of_the_valence_band_top_percent": {"I 5p": 41, "Sn 5s": 41, "Br 4p": 18, "the rest": 1}, "shares_within_0.3_eV_of_the_conduction_band_bottom_percent": {"Sn 5p": 80, "I 5p": 5, "Br 4p": 1, "the rest": 14}, "shares_of_the_highest_filled_state_percent": {"I 5p": 41, "Sn 5s": 41, "Br 4p": 18, "the rest": 1}, "shares_of_the_lowest_empty_state_percent": {"Sn 5p": 86, "the rest": 14}}, "ground_state": {"method": "r²SCAN+rVV10", "program": "our DFT code", "energy_above_hull_meV_per_atom": 25, "magnetic_order": "none"}, "notes_on_the_results": {"notes": ["Part of Sn 5p lies far down, among the s bands, which pull its lower mark down to −14.3 eV, and can pull its centre too, which comes out at −5.70 eV, so neither is given as a value.", "The highest energy at which Cs 5p holds most of the states is −9.62 eV, and the next band begins 0.40 eV above that.", "At the valence-band top the band is so light that few k-points lie near it, so the shares within 0.3 eV of it may be off by 10 points.", "The remaining notes are on the crystal's structure and ground state.", "The crystal's relaxation began in space group Cm with 5 atoms in the primitive cell, and ended within 0.03 Å of the higher symmetry of space group P4/mmm.", "In r²SCAN+rVV10, a gap as narrow as this crystal's is often half the real one, or less."]}, "run_times": {"this_property": ["Our DFT code, r²SCAN+rVV10 single point with density of states (5 atoms, 5×5×5 k-mesh, 810-point k-mesh for the density of states): 51 s on 16 vCPUs (Intel Xeon)."]}}